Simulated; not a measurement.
{"formula": "K2Tl3NpS6", "space_group": "C2/m", "property": "relaxed structure and formation energy", "method": {"name": "r²SCAN+rVV10", "program": "dft", "known_error": "On compounds of Pa to Cm in our tests, with or without rVV10, it missed over 50 measured formation enthalpies by 0.07 to 0.08 eV per atom and 147 volumes by 2.2% on average."}, "notes": ["A learned potential took the relaxation's first steps, and DFT finished it. No distortion of lower symmetry was looked for, except any that an order of spins or orbitals brings, so the crystal may be unstable against one.", "The values with spin–orbit coupling rest on a further run, with no atom moved. All the others leave it out. With Pa to Cm we haven't tested the coupling's effect on the formation energy against measurement, and it can differ much between functionals and between programs.", "The hull is built from a list of measured and predicted phases of these elements, in the same method. Most of those were relaxed by a learned potential and then loosely by DFT, which in a few left the potential's cell as it was.", "In our tests the cohesive energies of Th to Cm missed by up to 1 eV per atom.", "Without spin–orbit coupling, which lowers free atoms of Tl, Pb, Bi and Po, the cohesive energy is too high.", "A label such as Tl1 counts that element's sites, in the structure's order.", "The formation energy is relative to bcc K, hcp Tl, α-Np and orthorhombic S₈.", "Our list of phases has no other structure of this formula, so none was compared.", "Neptunium has no stable isotope, so this crystal is radioactive.", "Without spin–orbit coupling, a narrow gap in r²SCAN+rVV10 of a compound of Sb, Te, Hg or Tl can be too wide as well as too narrow.", "With spin–orbit coupling a gap in r²SCAN+rVV10 is usually too narrow, so it needn't be nearer the real one than the gap without."], "values": {"formation_energy_eV_per_atom": -0.933, "energy_above_hull_meV_per_atom": 137, "cohesive_energy_eV_per_atom": 3.62, "band_gap_eV": 0.72, "gap_is_direct": false, "least_direct_gap_eV": 0.74, "density_g_per_cm3": 5.56, "volume_Å3_per_atom": 27.89, "magnetic_order": "none", "formation_energy_with_spin_orbit_eV_per_atom": -0.922, "band_gap_with_spin_orbit_eV": 0.53, "least_direct_gap_with_spin_orbit_eV": 0.58, "dimensions_of_bonding": 3, "is_polar": false, "nearest_neighbours_Å": {"Np–S": 2.49, "Tl–S": 2.96, "K–S": 3.1}, "neighbours": {"K": "6 S (2 at 3.10, 2 at 3.14 and 2 at 3.17 Å)", "Tl1": "6 S (4 at 3.05 and 2 at 3.50 Å)", "Tl2": "4 S (2 at 2.96 and 2 at 3.04 Å) [TlS₄, all to one side, with angles of 72, 87, 97 and 165°; 2 more S at 3.60 Å]", "Np": "6 S (4 at 2.49 and 2 at 2.56 Å) [NpS₆ octahedron]", "S1": "1 Np at 2.56 Å, 3 Tl (2 at 2.96 and 1 at 3.50 Å) and 2 K at 3.17 Å", "S2": "1 Np at 2.49 Å, 2 Tl at 3.04 and 3.05 Å and 2 K at 3.10 and 3.14 Å"}, "lowest_mixture_of_other_formulas": [{"formula": "Tl4NpS4", "space_group": "C2/m", "share_of_atoms": 0.422, "formation_energy_eV_per_atom": -0.96, "structure_is_from": "Alexandria"}, {"formula": "KTlS2", "space_group": "I4/mcm", "share_of_atoms": 0.25, "formation_energy_eV_per_atom": -0.794, "structure_is_by_analogy": true}, {"formula": "K2NpS3", "space_group": "C2/m", "share_of_atoms": 0.219, "formation_energy_eV_per_atom": -1.769, "structure_is_from": "Alexandria"}, {"formula": "K2S5", "space_group": "P2_12_12_1", "share_of_atoms": 0.109, "formation_energy_eV_per_atom": -0.723, "structure_is_from": "the Materials Project"}], "energy_above_that_mixture_meV_per_atom": 137}, "structure": {"cell": {"a": 7.552, "b": 12.926, "c": 7.268, "beta": 109.33}, "sites": [["K", "4g", 0, 0.1651, 0], ["Tl", "2c", 0, 0, 0.5], ["Tl", "4h", 0, 0.3343, 0.5], ["Np", "2b", 0, 0.5, 0], ["S", "4i", 0.3036, 0, 0.2267], ["S", "8j", 0.2056, 0.3653, 0.2091]], "relaxed_in": "r²SCAN+rVV10", "before_relaxation": {"source": "a calculated one from the Alexandria database", "space_group": "C2/m", "cell": {"a": 7.658, "b": 13.314, "c": 7.446, "beta": 109.54}, "sites": [["K", "4g", 0, 0.1672, 0], ["Tl", "2c", 0, 0, 0.5], ["Tl", "4h", 0, 0.3438, 0.5], ["Np", "2b", 0, 0.5, 0], ["S", "4i", 0.3029, 0, 0.2191], ["S", "8j", 0.2032, 0.3688, 0.207]]}}, "notes_on_the_results": {"notes": ["Through its 6 S, Tl1 shares edges with 4 Tl and 2 Np, and corners with 2 Np. Through its 4 S, Tl2 shares edges with 3 Tl and 2 Np. Through its 6 S, Np shares edges with 6 Tl, and corners with 2 Tl. That count leaves out K.", "No moments survive from a start with parallel spins.", "The band gap is indirect, from Γ to the zone-boundary point k = (0.5, 0.5, −0.5). The least direct gap lies at Γ. Here k is in the reciprocal axes of the conventional cell.", "Spin–orbit coupling changes the gap by at most a third, and on average narrows the direct gaps by under a third of the least one, so the bands are taken not to be inverted by it."]}, "run_times": {"relaxation_and_ground_state": ["The learned potential PET-OMat, first guess at the structure, which DFT may not use (12 atoms): 8 s on 4 vCPUs (AMD EPYC).", "r²SCAN+rVV10 single point, 2 runs (12 atoms): 52 s (36 k-points) and 3.6 min (3×3×3 k-mesh, spin-polarised) on 4 vCPUs (Intel Xeon).", "r²SCAN+rVV10 single point, 2 runs (12 atoms): 11 s (192 k-points) and 74 s (3×3×3 k-mesh, spin-polarised) on 16 vCPUs.", "r²SCAN+rVV10 relaxation, 2 runs (12 atoms): 21 s (5×5×5 k-mesh, 2 steps) and 72 s (60 k-points, 8 steps) on 16 vCPUs (AMD EPYC).", "r²SCAN+rVV10 single point with band energies, 2 runs (12 atoms, 80 k-points): 10 s (bands at 31 k-points) and 54 s (bands at 147 k-points) on 16 vCPUs.", "r²SCAN+rVV10+SOC single point with band energies, 2 runs (12 atoms, 36 k-points): 34 s (bands at 10 k-points) and 3.4 min (with a search for the band edges over many further k-points) on 16 vCPUs (AMD EPYC).", "Together these used 2.4 vCPU-hours."]}}